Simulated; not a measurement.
{"formula": "YAlF6", "space_group": "Fm-3m", "property": "effective masses", "method": {"name": "r²SCAN without spin–orbit coupling or phonons, as the bare bands' conductivity masses, averaged over each edge's carriers at 300 K", "program": "The DFT code and BoltzTraP2 26.3.1", "known_error": "We have no test on bands as narrow as its holes', whose masses depend strongly on the functional, and whose real carriers often hop as small polarons, while in our tests the electrons' masses of 12 semiconductors were 8% off HSE06's."}, "notes": ["The distance to the next band is the least at one k-point, among the states within 0.1 eV of the edge.", "The remaining notes are on the crystal's structure and ground state.", "The gap of a halide in r²SCAN is typically 25 to 35% too narrow, by our tests."], "structure": {"cell": {"a": 7.949}, "sites": [["Y", "4a", 0, 0, 0], ["Al", "4b", 0.5, 0.5, 0.5], ["F", "24e", 0.273, 0, 0]], "relaxed_in": "r²SCAN", "starting_structure": "a calculated one from the Alexandria database"}, "values": {"electron_mass_mₑ": 0.63, "electron_density_of_states_mass_mₑ": 0.63, "effective_density_of_conduction_states_at_300_K_per_cm3": 1.2e+19, "conduction_bottom_at": "Γ", "distance_to_the_next_conduction_band_eV": 0.81, "hole_mass_mₑ": 4.4, "hole_density_of_states_mass_mₑ": 19, "effective_density_of_valence_states_at_300_K_per_cm3": 2.1e+21, "valence_top_at": "Γ", "distance_to_the_next_valence_band_eV": 0.0}, "ground_state": {"method": "r²SCAN", "program": "dft", "energy_above_hull_meV_per_atom": 43, "magnetic_order": "none"}, "notes_on_the_results": {"notes": ["Three bands meet at the valence top."]}, "run_times": {"this_property": ["r²SCAN single point with band energies, 4 runs (8 atoms, 4×4×4 k-mesh): from 4 s (bands at 1 k-point) to 10 s (bands at 139 k-points) on 4 vCPUs (AMD EPYC), summing to 28 s.", "r²SCAN single point with band energies, 2 runs (8 atoms, 4×4×4 k-mesh, bands at 320 k-points): 7 to 9 s each on 16 vCPUs (AMD EPYC).", "BoltzTraP2, band interpolation and Boltzmann transport (8 atoms, 4 bands, 258 irreducible k-points): 5 s on 4 vCPUs (Intel Xeon).", "Together these used 6.5 vCPU-minutes."]}}